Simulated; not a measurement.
{"formula": "Sc8Ga2Ge", "space_group": "C2/m", "property": "a calculation that gave no result", "of": {"calculation": "magnetocrystalline anisotropy", "settings": {"functional": "r2SCAN", "self-consistent": false}}, "method": {"name": "magnetocrystalline anisotropy, for the crystal as relaxed in r²SCAN", "program": "dft"}, "caution": "The crystal's structure or ground state is in some doubt; see the notes after the results.", "structure": {"cell": {"a": 17.692, "b": 4.593, "c": 6.119, "beta": 105.94}, "sites": [["Sc", "4i", 0.0922, 0, 0.46], ["Sc", "4i", 0.1573, 0, 0.9903], ["Sc", "4i", 0.2822, 0, 0.6755], ["Sc", "4i", 0.4737, 0, 0.2244], ["Ga", "4i", 0.3205, 0, 0.2546], ["Ge", "2a", 0, 0, 0]], "relaxed_in": "r²SCAN", "starting_structure": "a calculated one from the Alexandria database"}, "ground_state": {"method": "r²SCAN", "program": "dft", "energy_above_hull_meV_per_atom": 93, "magnetic_order": "ferromagnetic", "kind_of_order_is_decided_in_this_method": false}, "notes_on_the_results": {"notes": ["The anisotropy is not settled, since the spins' response to spin–orbit coupling could not be solved.", "The remaining notes are on the crystal's structure and ground state.", "The magnetic order is undecided, since the lowest states are too close to rank with confidence. DFT often gives a metal weak moments that the real one lacks, so this one's may not be real."]}, "run_times": {"this_calculation": ["r²SCAN single point with force-theorem magnetic anisotropy, stopped by an error (11 atoms, 196 k-points, spin-polarised): 80 s on 16 vCPUs (Intel Xeon)."]}}